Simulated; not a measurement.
{"formula": "Na3Sc3ZrSe8", "space_group": "R-3m", "property": "orbital make-up of the electronic states", "method": {"name": "r²SCAN, with Löwdin's projections of the states", "program": "our DFT code", "known_error": "In our tests on 61 crystals, our DFT code and VASP agreed within 0.05 eV on a centre and 1 point on a share nine times in ten, but another choice of orbitals often changes a share by 10 to 60% of itself, and typically moves a centre by 0.1 eV, or by 0.3 for an early metal's d and 0.7 for a metal's p."}, "notes": ["Our DFT code projects the states on free atoms' orbitals, made orthogonal by Löwdin's method, and our own script averages over energy, so counts and shares are approximate.", "A shell's centre is the mean energy of the middle 80% of its filled states, over all its element's atoms, and its marks are the means around their 10% and 90% points. Its count includes its share of the bonds, so a formally empty shell has one too.", "Energies are from the valence-band top, and states are counted down to −17 eV. A shell may have gaps between its marks, so its centre is a mean and needn't be a level. Weight in a distant band can pull a mark far out, and the centre too.", "The shares of the highest filled and the lowest empty state are means over any states that are degenerate with them. Those within 0.3 eV can differ, since a flatter band nearby can outweigh that state.", "The rest of the states lies in shells that aren't named, such as most elements' outer s, or in no orbital, as between the atoms. Most metals' empty p shells aren't projected on, so their neighbours' counts and shares take in part of that weight.", "The d shell of Sc is wide enough to take in part of the neighbours' states, so its weight in the filled states can be too high.", "These states are calculated without spin–orbit coupling, which would split Se 4p.", "The remaining notes are on the crystal's structure and ground state.", "The gap in r²SCAN is typically 20 to 30% too narrow, by our tests."], "structure": {"cell": {"a": 7.792, "c": 20.87}, "sites": [["Na", "9d", 0.5, 0, 0.5], ["Sc", "9e", 0.5, 0, 0], ["Zr", "3a", 0, 0, 0], ["Se", "6c", 0, 0, 0.2603], ["Se", "18h", 0.1669, 0.8331, 0.5938]], "relaxed_in": "r²SCAN", "starting_structure": "a calculated one from the Alexandria database"}, "values": {"filled_shells": {"Sc 3d": {"electrons_per_atom": 1.6, "centre_eV": null, "lower_mark_eV": null, "upper_mark_eV": -1.3}, "Zr 4d": {"electrons_per_atom": 2.6, "centre_eV": null, "lower_mark_eV": null, "upper_mark_eV": -1.7}, "Se 4p": {"electrons_per_atom": 4.8, "centre_eV": -2.16, "lower_mark_eV": -3.5, "upper_mark_eV": -0.9}}, "shares_within_0.3_eV_of_the_valence_band_top_percent": {"Se 4p": 95, "Sc 3d": 3, "Zr 4d": 1, "the rest": 1}, "shares_within_0.3_eV_of_the_conduction_band_bottom_percent": {"Sc 3d": 41, "Zr 4d": 41, "Se 4p": 10, "the rest": 7}, "shares_of_the_highest_filled_state_percent": {"Se 4p": 99, "the rest": 1}, "shares_of_the_lowest_empty_state_percent": {"Sc 3d": 46, "Zr 4d": 38, "Se 4p": 9, "the rest": 6}}, "ground_state": {"method": "r²SCAN", "program": "our DFT code", "energy_above_hull_meV_per_atom": 0, "magnetic_order": "none"}, "notes_on_the_results": {"notes": ["Part of Sc 3d lies far down, among the s bands, which pull its lower mark down to −8.1 eV, and can pull its centre too, which comes out at −2.39 eV, so neither is given as a value.", "Part of Zr 4d lies far down, among the s bands, which pull its lower mark down to −8.8 eV, and can pull its centre too, which comes out at −2.90 eV, so neither is given as a value."]}, "run_times": {"this_property": ["Our DFT code, r²SCAN single point with density of states (15 atoms, 4×4×4 k-mesh, 9×9×9 k-mesh for the density of states): 41 s on 16 vCPUs (Intel Xeon)."]}}